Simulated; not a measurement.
{"formula": "Ba6IrO2", "space_group": "C2/c", "property": "surface energy and work function", "of": {"face": "(1 0 0)", "termination": "2 Ba, with Ba at 0.21 Å beneath it as cut"}, "method": {"name": "r²SCAN+rVV10 on a slab", "program": "dft", "known_error": "In our r²SCAN tests on four faces of Fe and Ni, work functions were 0.25 to 1.0 eV too low, and Fe's mean surface energy matched measurement; other magnets' are untested."}, "notes": ["The slab was started in the crystal's magnetic order, and no other was tried at the face.", "The surface stress is rough: in our test on one face of a metal, it went from 0.8 to 1.9 N/m with the mesh and the thickness.", "Layers, chains or molecules can stay where the learned potential left them, with forces under the limit, so the outer atoms' moves are unsure.", "The cut breaks no bond between nearest neighbours.", "The slab is bare and stoichiometric. A learned potential (PET-OMat) chose its cut and starting positions, from which r²SCAN+rVV10 relaxed it. A reconstruction may have been missed, and no other thickness was tried.", "The values leave out spin–orbit coupling.", "The remaining notes are on the crystal's structure and ground state.", "r²SCAN+rVV10 can give a metal moments that are too large, or that the real one lacks, and can choose the wrong order."], "structure": {"cell": {"a": 15.711, "b": 13.194, "c": 7.849, "beta": 109.53}, "sites": [["Ba", "8f", 0.1023, 0.0672, 0.4811], ["Ba", "8f", 0.1162, 0.4321, 0.6346], ["Ba", "8f", 0.1175, 0.2553, 0.1134], ["Ir", "4e", 0, 0.4122, 0.25], ["O", "8f", 0.0686, 0.0844, 0.1366]], "relaxed_in": "r²SCAN+rVV10", "starting_structure": "a calculated one from the Alexandria database", "slab": {"atoms": 36, "thickness_A": 14.8, "surface_cell": {"a": 7.85, "b": 13.19, "gamma": 90.0}}}, "values": {"surface_energy_J_per_m2": 0.23, "cleavage_energy_meV_per_A2": 28.3, "work_function_eV": 2.44, "tensile_surface_stress_averaged_over_directions_N_per_m": 0.1, "outer_atoms_move_out_from_slab_middle_A": {"Ba": {"least": -0.06, "greatest": 0.04}}}, "ground_state": {"method": "r²SCAN+rVV10", "program": "dft", "energy_above_hull_meV_per_atom": 83, "magnetic_order": "ferromagnetic", "kind_of_order_is_decided_in_this_method": false}, "run_times": {"this_property": ["The learned potential PET-OMat, first guess at the structure, which DFT may not use (18 atoms): 8 s on 4 vCPUs (AMD EPYC).", "The learned potential PET-OMat, screening and relaxations of candidate slabs, 3 runs (at most 96 atoms): from 94 s (1 face) to 5.7 min (15 faces) on 16 vCPUs, summing to 9.3 min.", "r²SCAN+rVV10 relaxation in a fixed cell, 2 runs (36 atoms, spin-polarised, cell with vacuum): 4.2 min (15 k-points, 6 steps) and 19 min (20 k-points, 7 steps) on 16 vCPUs (Intel Xeon).", "r²SCAN+rVV10 relaxation in a fixed cell (54 atoms, 10 k-points, spin-polarised, cell with vacuum, 8 steps): 50 s on one H100 GPU.", "r²SCAN+rVV10 single point, 3 runs (spin-polarised): from 3.6 min (18 atoms, 294 k-points) to 18 min (36 atoms, 42 k-points, cell with vacuum) on 16 vCPUs, summing to 31 min.", "r²SCAN+rVV10 single point (54 atoms, 21 k-points, spin-polarised, cell with vacuum): 15 min on 32 vCPUs (AMD EPYC).", "r²SCAN+rVV10 single point (18 atoms, 315 k-points, spin-polarised): 14 s on one H100 GPU.", "r²SCAN+rVV10 single point (18 atoms, 315 k-points, spin-polarised): 6.7 min on 16 vCPUs (AMD EPYC).", "Together these used 27 vCPU-hours and 64 s of an H100.", "These runs were for 3 cuts of its faces together."]}}